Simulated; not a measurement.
{"formula": "Y2Zn5Ga3", "space_group": "P-4m2", "property": "Bader charges", "method": {"name": "r²SCAN, with Bader's analysis of the density", "program": "our DFT code", "known_error": "In our tests on over 100 crystals, our DFT code's and VASP's mean charges of an element differed by 0.01 e in the median, and by about 0.3 e at most, in perchlorates, where our DFT code's match a calculation with all the electrons."}, "notes": ["Sites are numbered by element in the order of the structure's list, and are given only where an element's atoms differ by 0.05 e or more.", "A Bader charge is not an oxidation state: in a salt it's usually smaller, and in an alloy it also counts how the atoms share the space.", "Our own script averages the atoms' charges, and gives any maximum of the density on a bond between two like atoms of a non-metal or metalloid to those atoms.", "Electrons between the atoms, as in an electride, count as an atom's unless the density has a maximum there."], "structure": {"cell": {"a": 4.102, "c": 10.644}, "sites": [["Y", "2g", 0, 0.5, 0.2465], ["Zn", "1a", 0, 0, 0], ["Zn", "1b", 0.5, 0.5, 0], ["Zn", "1c", 0.5, 0.5, 0.5], ["Zn", "2g", 0, 0.5, 0.8686], ["Ga", "1d", 0, 0, 0.5], ["Ga", "2g", 0, 0.5, 0.6441]], "relaxed_in": "r²SCAN", "starting_structure": "a calculated one from the Alexandria database"}, "values": {"mean_charges_e": {"Y": 1.66, "Zn": -0.35, "Ga": -0.52}, "charges_of_unlike_sites_e": {"Zn1": -0.26, "Zn2": -0.27, "Zn3": -0.14, "Zn4": -0.55, "Ga1": -0.25, "Ga2": -0.66}, "mean_basin_volumes_Å3": {"Y": 16.7, "Zn": 17.4, "Ga": 19.6}}, "ground_state": {"method": "r²SCAN", "program": "our DFT code", "energy_above_hull_meV_per_atom": 42, "magnetic_order": "none"}, "notes_on_the_results": {"notes": ["The remaining notes are on the crystal's structure and ground state.", "Another structure of this formula, one from Alexandria in space group Ibam, lies 36 meV per atom below the crystal."]}, "run_times": {"this_property": ["Our DFT code, r²SCAN single point with Bader charges (10 atoms, 486 k-points): 38 s on 4 vCPUs (AMD EPYC)."]}}